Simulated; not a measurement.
{"material": "amorphous Lu₀.₈Nb₀.₂O₁.₇ on Ge", "family": "amorphous insulators on silicon, germanium and other cubic channels", "design": {"channel": "Ge", "host": "Lu", "guest": "Nb", "share": 0.2, "nitrogen": 0}, "what": "one periodic stack of amorphous Lu₀.₈Nb₀.₂O₁.₇ and Ge(001), with two interfaces", "formula": "Lu35Nb9Ge88O91", "method": "A stack is periodic, with two abrupt interfaces on Ge(001), and has no native oxide, interlayer, hydrogen or fixed charge. The insulator has just enough extra anions to take the electrons of the faces' cut bonds. The insulator was melted and quenched between the faces by the learned potential PET-MAD, with every mass set to 25 u, under restraints that keep the channel whole, its back bonds free of anions, the anions apart and the film unpolarised. Then r²SCAN relaxed it for up to about eight steps at one k-point, with the channel's inner planes held, and lined up the two sides by the potentials at their atoms. The insulator's edges are medians over 6 cells of the glass alone, which PET-MAD quenched and r²SCAN relaxed. They are from PBE0 with 1/ε∞ of exact exchange, in one snapshot of PET-MAD's zero-point and 300 K vibrations. The channel's edges are HSE06's at r²SCAN's lattice, with the valence edge raised as spin–orbit coupling raises r²SCAN's. The code is our DFT code, but for the channel's lattice and spin–orbit shift and the glass's ε∞, which are VASP's.", "check_against_measurements": {"summary": "This method failed its check, against internal photoemission from one group on 12 channels and photoemission from seven groups on silicon. Between channels, a change in the insulator's conduction edge over the channel's valence edge was 0.68 eV off (root mean square), where 0.5 was allowed and predicting no change gives 0.70. A change of insulator was 0.69 eV off for electrons, against 0.64, and 0.87 for holes, against 0.92. Without silica, both were about twice as far off as predicting no change. Against internal photoemission, the conduction edges of insulators other than silica lay 0.5 eV too low on silicon, on average, and 0.5 eV too high on germanium. Barriers for holes were 0.7 eV too high on average, and Al₂O₃'s and HfO₂'s on silicon 0.9 to 2.3 eV too high. Nine of the alloy channels weren't compared, SiGe among them. The channel's gap, which the barrier for electrons subtracts, is unchecked, as are the density, the permittivity and the bonds.", "properties": {}}, "caveats": ["The potential feels no long-range field, and it sets where the ions near the interface end up, and so the interface's dipole. Melting eight pairs again in r²SCAN moved their mean barriers by up to 0.7 eV, and the standard errors leave that out.", "A stack has a gap if r²SCAN gives it over 0.3 eV at its one k-point. The others are averaged in, and the mean is unsound if they are the majority.", "By our own rule, a cell is partly crystallised if its cations' strongest Bragg peak is over half a perfect crystal's. Glassy ones have 0.15 to 0.4 of it, and some lie between.", "The hybrid's gaps of these glasses can miss those of real films by about 2 eV either way. Silica's is 9.9 eV against a measured 8.9 (Afanas'ev and Stesmans, 2000)."], "this_stack": {"electron_barrier_ev": 1.977, "hole_barrier_ev": 2.85, "r2scan_gap_at_one_k_point_ev": 0.105}, "mean_of_all_stacks": {"electron_barrier_ev": 2.109, "hole_barrier_ev": 2.72, "percent_with_a_gap": 80.0}, "partly_crystallised": false, "strongest_bragg_peak_of_the_cations": 0.261, "mean_atom_of_the_channel_faces": {"bonds_to_insulator_anions": 2.125, "bonds_to_insulator_cations": 0.062, "bonds_along_the_face": 0.0, "share_with_under_four_bonds": 0.062}, "largest_force_left_ev_angstrom": 0.395, "quench_ps": 13.8, "structure_from_learned_potential": {"lattice_angstrom": [[11.361, 0.0, 0.0], [0.0, 11.361, 0.0], [0.0, 0.0, 30.679]], "sites_fractional": [["Ge", 0.0046, 0.984, 0.4557], ["Ge", 0.2531, 0.2722, 0.4658], ["Ge", 0.0093, 0.48, 0.4737], ["Ge", 0.2727, 0.7589, 0.4565], ["Ge", 0.4984, 0.9605, 0.455], ["Ge", 0.7895, 0.2519, 0.4532], ["Ge", 0.4934, 0.469, 0.4845], ["Ge", 0.8208, 0.7656, 0.4838], ["Ge", 0.13, 0.383, 0.4156], ["Ge", 0.3745, 0.1201, 0.4216], ["Ge", 0.1312, 0.8651, 0.4115], ["Ge", 0.3941, 0.6079, 0.4196], ["Ge", 0.624, 0.3756, 0.4221], ["Ge", 0.8937, 0.1162, 0.4078], ["Ge", 0.6487, 0.846, 0.417], ["Ge", 0.8859, 0.6231, 0.4252], ["Ge", 0.0092, 0.2567, 0.3682], ["Ge", 0.2512, 0.0043, 0.3706], ["Ge", 0.9971, 0.743, 0.3708], ["Ge", 0.2561, 0.5071, 0.3707], ["Ge", 0.4993, 0.2494, 0.3737], ["Ge", 0.7454, 0.9955, 0.37], ["Ge", 0.5021, 0.7468, 0.3707], ["Ge", 0.7499, 0.5041, 0.375], ["Ge", 0.125, 0.125, 0.324], ["Ge", 0.375, 0.375, 0.324], ["Ge", 0.125, 0.625, 0.324], ["Ge", 0.375, 0.875, 0.324], ["Ge", 0.625, 0.125, 0.324], ["Ge", 0.875, 0.375, 0.324], ["Ge", 0.625, 0.625, 0.324], ["Ge", 0.875, 0.875, 0.324], ["Ge", 0.0, 0.0, 0.2777], ["Ge", 0.25, 0.25, 0.2777], ["Ge", 0.0, 0.5, 0.2777], ["Ge", 0.25, 0.75, 0.2777], ["Ge", 0.5, 0.0, 0.2777], ["Ge", 0.75, 0.25, 0.2777], ["Ge", 0.5, 0.5, 0.2777], ["Ge", 0.75, 0.75, 0.2777], ["Ge", 0.125, 0.375, 0.2314], ["Ge", 0.375, 0.125, 0.2314], ["Ge", 0.125, 0.875, 0.2314], ["Ge", 0.375, 0.625, 0.2314], ["Ge", 0.625, 0.375, 0.2314], ["Ge", 0.875, 0.125, 0.2314], ["Ge", 0.625, 0.875, 0.2314], ["Ge", 0.875, 0.625, 0.2314], ["Ge", 0.0, 0.25, 0.1852], ["Ge", 0.25, 0.0, 0.1852], ["Ge", 0.0, 0.75, 0.1852], ["Ge", 0.25, 0.5, 0.1852], ["Ge", 0.5, 0.25, 0.1852], ["Ge", 0.75, 0.0, 0.1852], ["Ge", 0.5, 0.75, 0.1852], ["Ge", 0.75, 0.5, 0.1852], ["Ge", 0.125, 0.125, 0.1389], ["Ge", 0.375, 0.375, 0.1389], ["Ge", 0.125, 0.625, 0.1389], ["Ge", 0.375, 0.875, 0.1389], ["Ge", 0.625, 0.125, 0.1389], ["Ge", 0.875, 0.375, 0.1389], ["Ge", 0.625, 0.625, 0.1389], ["Ge", 0.875, 0.875, 0.1389], ["Ge", 0.9939, 0.009, 0.0918], ["Ge", 0.2404, 0.2613, 0.0908], ["Ge", 0.0016, 0.4971, 0.0914], ["Ge", 0.2479, 0.7554, 0.0921], ["Ge", 0.4937, 0.0102, 0.0885], ["Ge", 0.7568, 0.242, 0.0914], ["Ge", 0.4933, 0.507, 0.0925], ["Ge", 0.746, 0.7551, 0.0935], ["Ge", 0.1088, 0.3719, 0.0377], ["Ge", 0.3664, 0.1491, 0.0417], ["Ge", 0.1245, 0.886, 0.0476], ["Ge", 0.3663, 0.6334, 0.0438], ["Ge", 0.6336, 0.3841, 0.0536], ["Ge", 0.9022, 0.1483, 0.0389], ["Ge", 0.6341, 0.8878, 0.0453], ["Ge", 0.8801, 0.6338, 0.0504], ["Ge", 0.0745, 0.2574, 0.957], ["Ge", 0.226, 0.0241, 0.9979], ["Ge", 0.9985, 0.7595, 0.0037], ["Ge", 0.2072, 0.5457, 0.9956], ["Ge", 0.5087, 0.2863, 0.0022], ["Ge", 0.7978, 0.9774, 0.0002], ["Ge", 0.5211, 0.7404, 0.002], ["Ge", 0.7442, 0.5199, 0.007], ["O", 0.4965, 0.7561, 0.9449], ["O", 0.1015, 0.6605, 0.974], ["O", 0.8444, 0.3058, 0.5939], ["O", 0.4254, 0.3096, 0.8222], ["O", 0.5579, 0.4896, 0.6578], ["O", 0.1104, 0.8473, 0.7805], ["O", 0.5944, 0.6229, 0.806], ["Lu", 0.9562, 0.9279, 0.6273], ["Lu", 0.0759, 0.6799, 0.5571], ["O", 0.2062, 0.3311, 0.6276], ["Lu", 0.5902, 0.4153, 0.8198], ["O", 0.9109, 0.0325, 0.7736], ["Lu", 0.7503, 0.0024, 0.5356], ["O", 0.2129, 0.273, 0.9277], ["O", 0.6828, 0.8637, 0.7742], ["O", 0.8814, 0.3783, 0.4821], ["Lu", 0.3912, 0.7521, 0.5449], ["O", 0.3881, 0.858, 0.4808], ["O", 0.8959, 0.226, 0.8397], ["Nb", 0.3425, 0.2203, 0.6296], ["Lu", 0.4017, 0.634, 0.8241], ["Lu", 0.3062, 0.1422, 0.7271], ["Lu", 0.4652, 0.0826, 0.5544], ["Lu", 0.035, 0.9499, 0.7314], ["O", 0.0785, 0.3558, 0.7903], ["O", 0.5787, 0.3771, 0.7512], ["O", 0.7583, 0.6515, 0.7284], ["Nb", 0.4326, 0.8153, 0.7209], ["O", 0.2235, 0.1102, 0.6627], ["O", 0.956, 0.4333, 0.659], ["O", 0.3527, 0.3833, 0.4943], ["O", 0.6309, 0.0147, 0.8679], ["O", 0.2877, 0.5371, 0.6826], ["O", 0.7667, 0.1838, 0.5048], ["Lu", 0.2534, 0.3825, 0.5577], ["Nb", 0.2482, 0.9416, 0.6431], ["Lu", 0.7733, 0.7127, 0.5822], ["Nb", 0.7215, 0.7102, 0.7824], ["Lu", 0.2489, 0.1029, 0.8969], ["O", 0.9562, 0.4427, 0.8872], ["O", 0.4979, 0.3827, 0.9557], ["O", 0.7323, 0.5002, 0.581], ["O", 0.4731, 0.6537, 0.7184], ["Lu", 0.6261, 0.6545, 0.6747], ["O", 0.8574, 0.7314, 0.8158], ["Lu", 0.946, 0.6682, 0.678], ["Lu", 0.2649, 0.9477, 0.8005], ["O", 0.2454, 0.4618, 0.8527], ["Lu", 0.0542, 0.154, 0.8107], ["O", 0.2596, 0.3326, 0.7379], ["O", 0.1215, 0.8756, 0.6715], ["O", 0.584, 0.1598, 0.987], ["O", 0.2883, 0.9615, 0.9495], ["Lu", 0.8591, 0.607, 0.8704], ["Nb", 0.9997, 0.5007, 0.7856], ["Lu", 0.7591, 0.357, 0.5362], ["O", 0.9557, 0.7446, 0.6093], ["O", 0.5864, 0.7031, 0.6079], ["O", 0.1262, 0.0078, 0.8506], ["O", 0.3295, 0.949, 0.7081], ["O", 0.9977, 0.7212, 0.8917], ["O", 0.9129, 0.0652, 0.576], ["O", 0.4834, 0.5941, 0.5211], ["O", 0.5786, 0.8511, 0.6933], ["Lu", 0.6263, 0.1538, 0.9213], ["O", 0.7922, 0.2472, 0.9268], ["Lu", 0.6096, 0.5636, 0.9221], ["O", 0.4024, 0.0736, 0.7782], ["O", 0.7116, 0.7023, 0.895], ["O", 0.431, 0.2505, 0.684], ["Lu", 0.6126, 0.2253, 0.7131], ["O", 0.4798, 0.5127, 0.8724], ["Lu", 0.0925, 0.1207, 0.5536], ["O", 0.2574, 0.5149, 0.9423], ["O", 0.2793, 0.7168, 0.871], ["Nb", 0.2724, 0.3625, 0.8045], ["Lu", 0.7614, 0.9779, 0.7211], ["Lu", 0.4894, 0.1226, 0.8355], ["O", 0.6191, 0.6178, 0.9935], ["O", 0.3379, 0.5616, 0.5881], ["O", 0.0354, 0.5525, 0.7277], ["O", 0.9012, 0.0578, 0.6742], ["O", 0.5786, 0.3892, 0.5262], ["O", 0.7944, 0.6003, 0.6475], ["Lu", 0.4377, 0.4557, 0.7162], ["Lu", 0.7448, 0.8852, 0.899], ["O", 0.0965, 0.0346, 0.4964], ["Nb", 0.8295, 0.3357, 0.8803], ["O", 0.8688, 0.958, 0.8597], ["O", 0.3682, 0.9764, 0.8606], ["O", 0.6374, 0.0929, 0.5827], ["O", 0.4653, 0.9046, 0.5696], ["Lu", 0.5819, 0.9323, 0.6261], ["O", 0.6778, 0.1153, 0.7618], ["O", 0.0797, 0.5032, 0.5265], ["O", 0.7255, 0.0035, 0.9504], ["O", 0.7095, 0.8057, 0.522], ["O", 0.8986, 0.8377, 0.6982], ["O", 0.1151, 0.5947, 0.6324], ["O", 0.8805, 0.9169, 0.4839], ["O", 0.4318, 0.1851, 0.8991], ["O", 0.2904, 0.1764, 0.5679], ["Lu", 0.1374, 0.4246, 0.685], ["O", 0.1145, 0.0992, 0.9666], ["O", 0.2244, 0.2187, 0.8348], ["O", 0.2391, 0.7764, 0.5942], ["O", 0.142, 0.9845, 0.5983], ["O", 0.7724, 0.4926, 0.9525], ["O", 0.1538, 0.2723, 0.5118], ["O", 0.6585, 0.2457, 0.8494], ["O", 0.4265, 0.3353, 0.5966], ["Lu", 0.0071, 0.8485, 0.8396], ["O", 0.8451, 0.4936, 0.8017], ["Lu", 0.3671, 0.8427, 0.9079], ["Lu", 0.3646, 0.3742, 0.9057], ["Lu", 0.5356, 0.5047, 0.5872], ["Nb", 0.8078, 0.4259, 0.6366], ["O", 0.3913, 0.8017, 0.7805], ["O", 0.5666, 0.0351, 0.4987], ["Lu", 0.7872, 0.1423, 0.6283], ["Nb", 0.2704, 0.6433, 0.6349], ["O", 0.7173, 0.4623, 0.8719], ["O", 0.3621, 0.5026, 0.7801], ["O", 0.1548, 0.0801, 0.7587], ["O", 0.0666, 0.6, 0.8239], ["O", 0.738, 0.3047, 0.669], ["O", 0.7618, 0.8971, 0.6052], ["O", 0.412, 0.0578, 0.6261], ["O", 0.3499, 0.7818, 0.662], ["Lu", 0.1412, 0.5968, 0.8921], ["O", 0.2181, 0.7226, 0.5094], ["Lu", 0.7713, 0.0866, 0.8214], ["O", 0.8902, 0.8539, 0.9767], ["O", 0.9096, 0.6951, 0.526], ["O", 0.656, 0.0683, 0.672]]}, "structure_after_r2scan": {"lattice_angstrom": [[11.361, 0.0, 0.0], [0.0, 11.361, 0.0], [0.0, 0.0, 30.679]], "sites_fractional": [["Ge", 0.0114, 0.9805, 0.4579], ["Ge", 0.2523, 0.2639, 0.4673], ["Ge", 0.0085, 0.4719, 0.4734], ["Ge", 0.2845, 0.7567, 0.4609], ["Ge", 0.5064, 0.9562, 0.4584], ["Ge", 0.7956, 0.2466, 0.4542], ["Ge", 0.4955, 0.4487, 0.4864], ["Ge", 0.8286, 0.7614, 0.4823], ["Ge", 0.1338, 0.3777, 0.4157], ["Ge", 0.3774, 0.1137, 0.4231], ["Ge", 0.1383, 0.8604, 0.4142], ["Ge", 0.3964, 0.6049, 0.4208], ["Ge", 0.6267, 0.3684, 0.4232], ["Ge", 0.9008, 0.1137, 0.4087], ["Ge", 0.6479, 0.8487, 0.415], ["Ge", 0.8894, 0.619, 0.4243], ["Ge", 0.0099, 0.2567, 0.3682], ["Ge", 0.2521, 0.0019, 0.3715], ["Ge", 0.0005, 0.7438, 0.3713], ["Ge", 0.257, 0.5079, 0.3711], ["Ge", 0.4982, 0.2467, 0.3742], ["Ge", 0.7488, 0.9962, 0.3702], ["Ge", 0.5011, 0.745, 0.3711], ["Ge", 0.7488, 0.5018, 0.3754], ["Ge", 0.125, 0.125, 0.324], ["Ge", 0.375, 0.375, 0.324], ["Ge", 0.125, 0.625, 0.324], ["Ge", 0.375, 0.875, 0.324], ["Ge", 0.625, 0.125, 0.324], ["Ge", 0.875, 0.375, 0.324], ["Ge", 0.625, 0.625, 0.324], ["Ge", 0.875, 0.875, 0.324], ["Ge", 0.0, 0.0, 0.2777], ["Ge", 0.25, 0.25, 0.2777], ["Ge", 0.0, 0.5, 0.2777], ["Ge", 0.25, 0.75, 0.2777], ["Ge", 0.5, 0.0, 0.2777], ["Ge", 0.75, 0.25, 0.2777], ["Ge", 0.5, 0.5, 0.2777], ["Ge", 0.75, 0.75, 0.2777], ["Ge", 0.125, 0.375, 0.2314], ["Ge", 0.375, 0.125, 0.2314], ["Ge", 0.125, 0.875, 0.2314], ["Ge", 0.375, 0.625, 0.2314], ["Ge", 0.625, 0.375, 0.2314], ["Ge", 0.875, 0.125, 0.2314], ["Ge", 0.625, 0.875, 0.2314], ["Ge", 0.875, 0.625, 0.2314], ["Ge", 0.0, 0.25, 0.1852], ["Ge", 0.25, 0.0, 0.1852], ["Ge", 0.0, 0.75, 0.1852], ["Ge", 0.25, 0.5, 0.1852], ["Ge", 0.5, 0.25, 0.1852], ["Ge", 0.75, 0.0, 0.1852], ["Ge", 0.5, 0.75, 0.1852], ["Ge", 0.75, 0.5, 0.1852], ["Ge", 0.125, 0.125, 0.1389], ["Ge", 0.375, 0.375, 0.1389], ["Ge", 0.125, 0.625, 0.1389], ["Ge", 0.375, 0.875, 0.1389], ["Ge", 0.625, 0.125, 0.1389], ["Ge", 0.875, 0.375, 0.1389], ["Ge", 0.625, 0.625, 0.1389], ["Ge", 0.875, 0.875, 0.1389], ["Ge", 0.993, 0.0082, 0.0921], ["Ge", 0.2394, 0.2592, 0.091], ["Ge", 0.0016, 0.4944, 0.092], ["Ge", 0.2527, 0.7517, 0.0923], ["Ge", 0.4955, 0.0067, 0.089], ["Ge", 0.7573, 0.2408, 0.0921], ["Ge", 0.493, 0.5067, 0.0925], ["Ge", 0.7473, 0.7529, 0.0945], ["Ge", 0.1039, 0.366, 0.0377], ["Ge", 0.3636, 0.1419, 0.043], ["Ge", 0.1222, 0.8793, 0.0499], ["Ge", 0.37, 0.6327, 0.0408], ["Ge", 0.6292, 0.3782, 0.0542], ["Ge", 0.8984, 0.1437, 0.0381], ["Ge", 0.6371, 0.8834, 0.0459], ["Ge", 0.8766, 0.6275, 0.0511], ["Ge", 0.0575, 0.2497, 0.96], ["Ge", 0.2229, 0.0148, 0.0004], ["Ge", 0.9974, 0.7531, 0.006], ["Ge", 0.2014, 0.5414, 0.9971], ["Ge", 0.5045, 0.2746, 0.0041], ["Ge", 0.7971, 0.97, 0.9994], ["Ge", 0.5334, 0.7368, 0.0011], ["Ge", 0.7429, 0.5094, 0.0083], ["O", 0.5163, 0.783, 0.9456], ["O", 0.0967, 0.6556, 0.9747], ["O", 0.8292, 0.3063, 0.5983], ["O", 0.4127, 0.2851, 0.8086], ["O", 0.6051, 0.4684, 0.6533], ["O", 0.0826, 0.8316, 0.7849], ["O", 0.5827, 0.5861, 0.8058], ["Lu", 0.9523, 0.9142, 0.6295], ["Lu", 0.0909, 0.6712, 0.5567], ["O", 0.1836, 0.3126, 0.6252], ["Lu", 0.592, 0.3809, 0.8225], ["O", 0.9006, 0.0218, 0.7831], ["Lu", 0.7611, 0.9957, 0.5369], ["O", 0.186, 0.2694, 0.9268], ["O", 0.6376, 0.8149, 0.7665], ["O", 0.8809, 0.3738, 0.4832], ["Lu", 0.4095, 0.7484, 0.553], ["O", 0.404, 0.8501, 0.4835], ["O", 0.8879, 0.216, 0.8509], ["Nb", 0.3478, 0.2151, 0.6334], ["Lu", 0.3893, 0.5985, 0.828], ["Lu", 0.297, 0.1231, 0.7288], ["Lu", 0.4785, 0.099, 0.555], ["Lu", 0.0098, 0.9375, 0.7354], ["O", 0.0568, 0.3404, 0.793], ["O", 0.5893, 0.3629, 0.7533], ["O", 0.7543, 0.6189, 0.7245], ["Nb", 0.4398, 0.7995, 0.7249], ["O", 0.2439, 0.089, 0.66], ["O", 0.9331, 0.4406, 0.6629], ["O", 0.3513, 0.3718, 0.4945], ["O", 0.5807, 0.9832, 0.8738], ["O", 0.3081, 0.4894, 0.675], ["O", 0.7786, 0.1738, 0.5048], ["Lu", 0.2458, 0.3713, 0.5604], ["Nb", 0.2405, 0.9071, 0.6486], ["Lu", 0.7943, 0.6986, 0.5779], ["Nb", 0.7072, 0.6705, 0.7792], ["Lu", 0.224, 0.0922, 0.8995], ["O", 0.9684, 0.4482, 0.896], ["O", 0.4927, 0.369, 0.9567], ["O", 0.7266, 0.5009, 0.5761], ["O", 0.4875, 0.638, 0.717], ["Lu", 0.6257, 0.6545, 0.669], ["O", 0.8326, 0.7245, 0.8138], ["Lu", 0.9407, 0.65, 0.6792], ["Lu", 0.2411, 0.9212, 0.8034], ["O", 0.2488, 0.4522, 0.8517], ["Lu", 0.0393, 0.1454, 0.8117], ["O", 0.2281, 0.3087, 0.7387], ["O", 0.1116, 0.8628, 0.6786], ["O", 0.57, 0.1439, 0.9879], ["O", 0.2769, 0.9502, 0.9511], ["Lu", 0.856, 0.5949, 0.8677], ["Nb", 0.9873, 0.4878, 0.7843], ["Lu", 0.757, 0.3447, 0.538], ["O", 0.9676, 0.7319, 0.6083], ["O", 0.529, 0.6778, 0.6063], ["O", 0.0967, 0.0038, 0.8539], ["O", 0.3608, 0.9386, 0.6983], ["O", 0.9902, 0.714, 0.8891], ["O", 0.9177, 0.0572, 0.5806], ["O", 0.4878, 0.5762, 0.5206], ["O", 0.5819, 0.8387, 0.6867], ["Lu", 0.608, 0.1327, 0.9221], ["O", 0.7709, 0.2258, 0.9326], ["Lu", 0.6138, 0.5192, 0.9226], ["O", 0.3832, 0.0336, 0.7779], ["O", 0.7015, 0.6664, 0.8951], ["O", 0.4246, 0.2504, 0.6916], ["Lu", 0.6111, 0.2085, 0.716], ["O", 0.4806, 0.4739, 0.8726], ["Lu", 0.1032, 0.1056, 0.5598], ["O", 0.2499, 0.5054, 0.944], ["O", 0.2854, 0.7005, 0.8745], ["Nb", 0.2589, 0.3449, 0.8021], ["Lu", 0.7342, 0.9454, 0.7223], ["Lu", 0.4592, 0.1019, 0.8363], ["O", 0.622, 0.6074, 0.9889], ["O", 0.3064, 0.5543, 0.5829], ["O", 0.0386, 0.5398, 0.7287], ["O", 0.9047, 0.0416, 0.6787], ["O", 0.5718, 0.3584, 0.5285], ["O", 0.7907, 0.6084, 0.6415], ["Lu", 0.4469, 0.4461, 0.7213], ["Lu", 0.6924, 0.8542, 0.903], ["O", 0.0956, 0.0163, 0.5027], ["Nb", 0.8497, 0.3247, 0.8965], ["O", 0.8185, 0.9355, 0.8643], ["O", 0.334, 0.9655, 0.8621], ["O", 0.6587, 0.0922, 0.583], ["O", 0.4595, 0.9185, 0.5742], ["Lu", 0.5862, 0.9419, 0.6261], ["O", 0.6649, 0.0843, 0.764], ["O", 0.0786, 0.497, 0.5253], ["O", 0.7155, 0.9849, 0.951], ["O", 0.716, 0.7935, 0.5206], ["O", 0.8817, 0.8199, 0.7002], ["O", 0.1172, 0.5862, 0.6423], ["O", 0.8799, 0.9141, 0.481], ["O", 0.4052, 0.1763, 0.8997], ["O", 0.2969, 0.1661, 0.57], ["Lu", 0.1285, 0.4098, 0.6829], ["O", 0.1117, 0.0956, 0.9709], ["O", 0.2134, 0.2064, 0.8356], ["O", 0.2608, 0.7734, 0.603], ["O", 0.1359, 0.9624, 0.6032], ["O", 0.7759, 0.4604, 0.9558], ["O", 0.1531, 0.2573, 0.5124], ["O", 0.6243, 0.2079, 0.8499], ["O", 0.4124, 0.3442, 0.6002], ["Lu", 0.9726, 0.8524, 0.8423], ["O", 0.8295, 0.4957, 0.7999], ["Lu", 0.3669, 0.838, 0.9091], ["Lu", 0.3485, 0.3616, 0.9092], ["Lu", 0.5309, 0.491, 0.5851], ["Nb", 0.7812, 0.4252, 0.6401], ["O", 0.3716, 0.7768, 0.7792], ["O", 0.5791, 0.0257, 0.5018], ["Lu", 0.7977, 0.1406, 0.6336], ["Nb", 0.2745, 0.6192, 0.639], ["O", 0.7298, 0.4249, 0.874], ["O", 0.3413, 0.4898, 0.7756], ["O", 0.1434, 0.0579, 0.7593], ["O", 0.055, 0.5783, 0.8248], ["O", 0.744, 0.2903, 0.6757], ["O", 0.7593, 0.8751, 0.6044], ["O", 0.4622, 0.1026, 0.6256], ["O", 0.3218, 0.7448, 0.6792], ["Lu", 0.1307, 0.5864, 0.893], ["O", 0.2319, 0.7245, 0.5139], ["Lu", 0.754, 0.0766, 0.827], ["O", 0.8911, 0.8468, 0.9791], ["O", 0.9276, 0.6985, 0.5235], ["O", 0.6625, 0.0591, 0.674]]}, "definitions": "The barrier for holes is the channel's valence edge less the insulator's, and that for electrons is the insulator's conduction edge less the channel's. By our own rule, the glass's valence edge passes over one filled level for every 20 anions, which in oxides usually puts it 0.2 to 0.7 eV under the highest, and with nitrogen can put it further. Its conduction edge passes over up to as many empty levels that are spread over fewer than ten atoms.", "run_times": ["r²SCAN and HSE06 on the channel's crystal in our DFT code (8 atoms): 44 s on 16 vCPUs (Intel Xeon).", "melt, quench and vibrations of the glass with PET-MAD, 6 runs (97 atoms): 1,329 to 2,010 s each on 4 vCPUs (AMD EPYC).", "r²SCAN relaxation of the glass in our DFT code, 6 runs (97 atoms): 273 to 739 s each on 16 vCPUs (AMD EPYC, Intel Xeon).", "levels of the glass in our DFT code, once with HSE06 and twice with dielectric-dependent PBE0, 6 runs (97 atoms): 426 to 584 s each on 16 vCPUs (AMD EPYC).", "melt and quench of the insulator on the channel with PET-MAD, 10 runs (223 atoms): 805 to 1,343 s each on 16 vCPUs (AMD EPYC).", "r²SCAN relaxation of the stack in our DFT code, 10 runs (223 atoms): 290 to 1,393 s each on 16 vCPUs (AMD EPYC, Intel Xeon)."]}